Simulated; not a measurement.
{"formula": "BaCaPb2Cl8", "space_group": "Pmmm", "property": "relaxed structure and formation energy", "method": {"name": "r²SCAN+rVV10", "program": "dft"}, "notes": ["The values with spin–orbit coupling rest on a further run, with no atom moved. All the others leave it out. In our tests on four compounds of Pb, formation energies lay 0.12 eV per atom below measured enthalpies on average without the coupling, and 0.03 below with it.", "The hull is built from a list of measured and predicted phases of these elements, in the same method. Most of those were relaxed by a learned potential and then loosely by DFT, which in a few left the potential's cell as it was.", "Without spin–orbit coupling, which lowers free atoms of Tl, Pb, Bi and Po, the cohesive energy is too high.", "A label such as Cl1 counts that element's sites, in the structure's order.", "The formation energy is relative to bcc Ba, fcc Ca, fcc Pb and Cl₂ molecules.", "Our list of phases has no other structure of this formula, so none was compared.", "Without spin–orbit coupling, the gap in r²SCAN+rVV10 of a halide of Tl or Pb is typically about 10% too narrow.", "With spin–orbit coupling a gap in r²SCAN+rVV10 is usually too narrow, so it needn't be nearer the real one than the gap without."], "values": {"formation_energy_eV_per_atom": -2.151, "energy_above_hull_meV_per_atom": 41, "cohesive_energy_eV_per_atom": 3.91, "band_gap_eV": 3.66, "gap_is_direct": true, "least_direct_gap_eV": 3.66, "density_g_per_cm3": 4.29, "volume_Å3_per_atom": 28.23, "magnetic_order": "none", "formation_energy_with_spin_orbit_eV_per_atom": -2.095, "band_gap_with_spin_orbit_eV": 3.18, "least_direct_gap_with_spin_orbit_eV": 3.18, "dimensions_of_bonding": 3, "is_polar": false, "nearest_neighbours_Å": {"Ca–Cl": 2.87, "Pb–Cl": 2.97, "Ba–Cl": 3.09}, "neighbours": {"Ba": "8 Cl (4 at 3.09 and 4 at 3.14 Å) [BaCl₈ cube]", "Ca": "8 Cl (4 at 2.87 and 4 at 2.99 Å) [CaCl₈ cube]", "Pb": "8 Cl (2 at 2.97 and 6 at 3.04 Å) [PbCl₈ cube]", "Cl1": "2 Pb at 3.04 Å and 2 Ba at 3.09 Å", "Cl2": "2 Pb at 2.97 Å and 2 Ca at 2.99 Å", "Cl3": "1 Ca at 2.87 Å, 2 Pb at 3.04 Å and 1 Ba at 3.14 Å"}, "lowest_mixture_of_other_formulas": [{"formula": "PbCl2", "space_group": "Pnma", "share_of_atoms": 0.5, "formation_energy_eV_per_atom": -1.464, "structure_is_from": "the Materials Project"}, {"formula": "BaCl2", "space_group": "Pnma", "share_of_atoms": 0.25, "formation_energy_eV_per_atom": -3.03, "structure_is_from": "the Materials Project"}, {"formula": "CaCl2", "space_group": "Pbca", "share_of_atoms": 0.25, "formation_energy_eV_per_atom": -2.808, "structure_is_by_analogy": true}], "energy_above_that_mixture_meV_per_atom": 41}, "structure": {"cell": {"a": 4.983, "b": 6.967, "c": 9.757}, "sites": [["Ba", "1a", 0, 0, 0], ["Ca", "1c", 0, 0, 0.5], ["Pb", "2t", 0.5, 0.5, 0.2606], ["Cl", "2o", 0.5, 0.2612, 0], ["Cl", "2p", 0.5, 0.2363, 0.5], ["Cl", "4u", 0, 0.2512, 0.267]], "relaxed_in": "r²SCAN+rVV10", "before_relaxation": {"source": "a calculated one from the Alexandria database", "space_group": "P2/m", "cell": {"a": 6.668, "b": 9.006, "c": 6.78, "beta": 90.65}, "sites": [["Ba", "1a", 0, 0, 0], ["Ca", "1b", 0, 0.5, 0], ["Pb", "2l", 0.5, 0.2609, 0.5], ["Cl", "2m", 0.2778, 0, 0.6425], ["Cl", "2n", 0.2615, 0.5, 0.6756], ["Cl", "4o", 0.2283, 0.2735, 0.16]]}}, "notes_on_the_results": {"notes": ["DFT reaches this structure both by itself and after a learned potential has taken the relaxation's first steps. No distortion of lower symmetry was looked for, except any that an order of spins or orbitals brings, so the crystal may be unstable against one.", "The crystal's relaxation began in space group P2/m with 12 atoms in the primitive cell, and ended within 0.03 Å of the higher symmetry of space group Pmmm.", "Through its 8 Cl, Ba shares edges with 2 Ba, 2 Ca and 8 Pb. Through its 8 Cl, Ca shares edges with 2 Ba, 2 Ca and 8 Pb. Through its 8 Cl, Pb shares edges with 4 Ba, 4 Ca and 4 Pb.", "The CaCl₂ in the mixture lies 10 meV per atom below a measured form, which is in space group Pnnm (COD 1011280).", "No moments survive from a start with parallel spins.", "The band gap is direct, at the zone-boundary point k = (0, 0.5, 0). Here k is in the reciprocal axes of the conventional cell."], "on_the_method": {"known_error": "On compounds with a large volume per atom in our tests, it missed measured formation enthalpies by 0.06 eV per atom and volumes by 1.7% on average. Its competing phases and elements may have used any of our builds. Put on one zero, their energies agreed within 0.13 meV per atom in nine of ten, but about one magnetic run in fifty ended in another state."}}, "run_times": {"relaxation_and_ground_state": ["The learned potential PET-MAD, first guess at the structure, which DFT may not use (12 atoms): 24 s on 4 vCPUs (AMD EPYC).", "r²SCAN+rVV10 single point, 3 runs (12 atoms): from 13 s (16 k-points) to 19 s (36 k-points, spin-polarised) on 4 vCPUs (Intel Xeon), summing to 48 s.", "r²SCAN+rVV10 relaxation, 2 runs (12 atoms): 6 s (36 k-points, 6 steps) and 13 s (120 k-points, 2 steps) on 16 vCPUs.", "r²SCAN+rVV10 relaxation, 2 runs (12 atoms, 16 k-points): 14 s (2 steps) and 38 s (11 steps) on 4 vCPUs (Intel Xeon).", "r²SCAN+rVV10 single point with band energies (12 atoms, 36 k-points, bands at 74 k-points): 5 s on 16 vCPUs (AMD EPYC).", "r²SCAN+rVV10 single point with band energies (12 atoms, 36 k-points, bands at 5 k-points): 16 s on 4 vCPUs (Intel Xeon).", "r²SCAN+rVV10+SOC single point with band energies, 2 runs (12 atoms, 16 k-points): 13 s (bands at 12 k-points) and 20 s (with a search for the band edges over many further k-points) on 16 vCPUs (Intel Xeon).", "Together these used 25 vCPU-minutes."]}}